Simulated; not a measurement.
{"material": "amorphous Si₅₂Sr₃₁Ti₁₁B₆ oxide", "family": "silicate glasses and oxynitrides", "design": {"base": "Si", "second": "B", "second_percent": 6, "third": "Ti", "third_percent": 11, "fourth": "Sr", "fourth_percent": 31, "nitrogen": 0}, "nominal_atomic_percent": {"B": 2.26, "O": 62.41, "Si": 19.55, "Sr": 11.65, "Ti": 4.14}, "method": "The learned potential PET-MAD-S 1.6 cooled 6 melts of about 101 atoms (starting temperature 4000 to 4400 K) at 110 to 120 K/ps, with its pressure corrected to DFT's, to 45% of their starting temperature, and then to 300 K in a few ps. r²SCAN+rVV10 then relaxed each glass's atoms and volume at 0 K. Springs kept the hot anions from pairing. So fast a quench leaves more disorder than a real glass has, and the composition may really crystallise or unmix. VASP then calculated the cells in r²SCAN+rVV10 at one k-point, without spin. A cell counts as relaxed if no force is over 0.15 eV/Å. A learned potential proposes how the ions follow a strain or a field, and directions in which it slides are pinned. That can leave one cell's modulus a fifth too high. The moduli are Voigt's averages, an upper bound. Neighbours are counted within 1.32 times the cation's usual distance to its three nearest anions, and their means are over the cations. The mean bond length averages each kind of bond's median. The formation energy is from the elements' crystals and molecules, whose runs had their own cutoff and k-meshes, with no correction. The electrons' responses are plain r²SCAN's. The spectrum is of independent electrons on a finer mesh, with the empty bands raised by HSE06's shift. Tauc's line is fitted where α is 30,000 to 100,000 per cm, and no gap is given where it ends well below the cells' lowest transitions. The index is at 633 nm, from ε∞ in a finite field, with that spectrum's dispersion.", "check_against_measurements": {"summary": "Against measurements on dense films and bulk glasses of oxides and oxynitrides, this method's mean error, and its root-mean-square error in a change, were: density 1% low and 5% (45 cases); Young's modulus 18% low and 21% (29 cases); index 1% high and 3% (34 cases); dielectric constant κ 3% low and 37% (76 cases); Tauc gap 13% low and 23% (31 cases, and 1 with no value). Over amorphous materials of all sorts, they were 1% high and 2% for 50 bond lengths, and 1% high and 13% for 53 coordination numbers. No formation energy or thermal conductivity was compared.", "properties": {"density": {"bar": "met", "least_change_taken_as_resolved": "12%"}, "Young's modulus": {"bar": "missed, with an error in a change of 21% (23% among films), against a bar of 11% and 64% for predicting no change", "least_change_taken_as_resolved": "26%"}, "refractive index": {"bar": "missed, with an error in a change of 4.1% among films, against a bar of 3.5% and 19% for predicting no change", "least_change_taken_as_resolved": "7%"}, "dielectric constant κ": {"bar": "missed, with an error in a change of 37% (45% among films), against a bar of 15% and 90% for predicting no change", "least_change_taken_as_resolved": "57%"}, "Tauc gap": {"bar": "missed, with an error in a change of 23%, against a bar of 9% and 39% for predicting no change", "least_change_taken_as_resolved": "26%"}, "mean bond length": {"bar": "missed, with an error in a change of 2.7% among films, against a bar of 2% and 22% for predicting no change", "least_change_taken_as_resolved": "4%"}, "mean coordination number": {"bar": "missed, with an error in a change of 13% (15% among films), against a bar of 10% and 69% for predicting no change", "least_change_taken_as_resolved": "17%"}}}, "density_g_per_cm3": {"mean": 3.289, "standard_error": 0.053, "cells": 6}, "youngs_modulus_gpa": {"mean": 65.662, "standard_error": 4.22, "cells": 6}, "refractive_index": {"mean": 1.658, "standard_error": 0.016, "cells": 4}, "static_dielectric_constant": {"mean": 8.07, "standard_error": 0.491, "cells": 4}, "tauc_gap_ev": {"mean": 4.539, "standard_error": 0.216, "cells": 4}, "mean_coordination": {"mean": 5.026, "standard_error": 0.058, "cells": 6}, "mean_bond_length_angstrom": {"mean": 2.077, "standard_error": 0.007, "cells": 6}, "formation_energy_ev_per_atom": {"mean": -3.137, "standard_error": 0.007, "cells": 6}, "reuss_lower_bound_on_youngs_modulus_gpa": 56.915, "neighbours": {"B": {"O": {"number": 3.143, "median_distance_angstrom": 1.403}}, "O": {"B": {"number": 0.117, "median_distance_angstrom": 1.403}, "Si": {"number": 1.265, "median_distance_angstrom": 1.632}, "Sr": {"number": 1.3, "median_distance_angstrom": 2.61}, "Ti": {"number": 0.345, "median_distance_angstrom": 1.929}}, "Si": {"O": {"number": 4.042, "median_distance_angstrom": 1.632}}, "Sr": {"O": {"number": 7.0, "median_distance_angstrom": 2.61}}, "Ti": {"O": {"number": 5.2, "median_distance_angstrom": 1.929}}}, "spectrum": {"note": "Near and below the gap it includes the defect states that so fast a quench leaves.", "photon_energy_ev": [3.5, 4.0, 4.5, 5.0, 5.5, 6.0, 6.5, 7.0, 7.5], "epsilon_2": [0.0, 0.0, 0.003, 0.121, 0.354, 0.586, 0.83, 0.833, 0.932]}, "notes_on_the_results": {"remarks": ["HSE06's highest filled and lowest empty levels at Γ, which may be a defect's, lie 4.45, 4.73, 4.62, 5.27 eV apart in the cells. It puts the six levels on each side of the gap 1.31 eV further apart, on average, than r²SCAN does.", "Tauc's line is fitted to the cells' mean r²SCAN spectrum of independent electrons, raised by that much, where α is 30,000 to 100,000 cm⁻¹. α first reaches 10,000 cm⁻¹ at 4.85 eV and 100,000 cm⁻¹ at 6.05 eV.", "The cells' own indices are 1.688, 1.648, 1.680, 1.616, and those cells' mean density is 3.252 g/cm³."]}, "run_times": ["melt and quench on the learned potential PET-MAD-S 1.6 (with VASP's single points, to correct its pressure), 6 runs (99 to 101 atoms): 6,779 to 7,489 s each on 4 vCPUs (AMD EPYC).", "r²SCAN+rVV10 relaxation in VASP, 6 runs (99 to 101 atoms): 276 to 4,016 s each on 16 vCPUs (AMD EPYC, Intel Xeon).", "r²SCAN response to a field in VASP, 4 runs (99 to 101 atoms): 1,989 to 2,327 s each on 16 vCPUs (AMD EPYC).", "r²SCAN+rVV10 force constants in VASP, 4 runs (99 to 101 atoms): 578 to 1,022 s each on 16 vCPUs (AMD EPYC, Intel Xeon).", "r²SCAN+rVV10 elastic constants in VASP, 6 runs (99 to 101 atoms): 850 to 1,526 s each on 16 vCPUs (AMD EPYC, Intel Xeon).", "HSE06 levels in VASP, 4 runs (99 to 101 atoms): 165 to 245 s each on 16 vCPUs (AMD EPYC, Intel Xeon).", "r²SCAN optical spectrum in VASP, 4 runs (99 to 101 atoms): 731 to 1,074 s each on 16 vCPUs (AMD EPYC).", "r²SCAN response to a field in VASP (again, by damped steps, as the Born charges had missed their sum rule), 2 runs (99 to 101 atoms): 2,259 to 2,869 s each on 16 vCPUs (AMD EPYC)."]}